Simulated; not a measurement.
{"formula": "Co2MnSi", "space_group": "Fm-3m", "property": "relaxed structure and ground state", "method": {"name": "revPBE", "program": "dft", "in_general": "The crystal is relaxed with density functional theory in a plane-wave PAW code, using revPBE, a GGA functional, with spin. DFT starts from a learned potential's guess (PET-MAD or PET-OMat) where that lies near the starting structure, and from the starting structure too where the guess goes far. A few collinear magnetic orders are tried wherever a moment survives, and the relaxation keeps the starting symmetry unless such an order lowers it. All this is at 0 K, for perfectly ordered crystals, without zero-point energy, spin–orbit coupling, a Hubbard U or long-range dispersion forces."}, "structure": {"cell": {"a": 5.659}, "sites": [["Co", "8c", 0.25, 0.25, 0.25], ["Mn", "4a", 0, 0, 0], ["Si", "4b", 0.5, 0.5, 0.5]], "relaxed_in": "revPBE", "starting_structure": "a calculated one from the Materials Project", "before_relaxation": {"space_group": "Fm-3m", "cell": {"a": 5.585}, "sites": [["Co", "8c", 0.25, 0.25, 0.25], ["Mn", "4a", 0, 0, 0], ["Si", "4b", 0.5, 0.5, 0.5]]}}, "values": {"volume_Å3_per_atom": 11.33, "density_g_per_cm3": 7.36, "formation_energy_eV_per_atom": -0.431, "band_gap_eV": 0.0, "magnetic_order": "ferromagnetic", "net_spin_moment_μB_per_formula_unit": 5.0, "largest_atomic_spin_moment_μB": 2.94}, "notes_on_the_results": {"notes": ["Relaxed Co₂MnSi: space group Fm-3m, 4 atoms in the primitive cell, 11.33 Å³ per atom, 7.36 g/cm³", "Neighbours: Co has 4 Mn at 2.45 Å, 4 Si at 2.45 Å and 6 Co at 2.83 Å. Mn has 8 Co at 2.45 Å and 6 Si at 2.83 Å. Si has 8 Co at 2.45 Å and 6 Mn at 2.83 Å.", "Formation energy: −0.431 eV per atom, from ferromagnetic hcp Co (space group P6_3/mmc), α-Mn (space group I-43m, taken as ferrimagnetic, unlike the real metal) and Si (space group Fd-3m).", "Magnetism: ferromagnetic, with a net moment of 5.00 μB per formula unit (μ₀M = 1.286 T). The moments within atomic spheres, whose radii are about 0.4 of each atom's shortest bond and so grow with it, are Co 1.06, Mn 2.94, Si −0.05 μB.", "This is the lowest state found from nine collinear starts. On the structure relaxed from parallel spins, rougher runs with fewer k-points give the states these energies in meV per Co or Mn atom, by the share of pairs that are opposed: parallel, 0; 1/4 of Co–Mn at 2.45 Å, 1/3 of Co–Co at 2.83 Å and half of Mn–Mn at 4.00 Å, +118; 1/4 of Co–Mn at 2.45 Å, half of Co–Co at 2.83 Å and half of Mn–Mn at 4.00 Å (0.8 μB on Co), +145. With each relaxed and with the full k-points, the best other state of this shape lies 142 meV per Co or Mn atom higher. One opposed order ends in a cell of another shape, which differs from this one by a strain of up to 14%, and lies 115 meV per Co or Mn atom above this state. That isn't a coupling of the spins, and isn't counted as one. An order that turns over less often, as with two layers up and two down, or unevenly, as with one spin in four, lies closer to parallel spins, at +118 meV per Co or Mn atom in the rougher runs, but isn't counted as the best other state. The list leaves out further states, from +150 up.", "Band gap (revPBE): none, so it is a metal. The density of states at the Fermi level, averaged over about 0.1 eV, is 0.31 per eV per atom. Its spin polarisation is 100%, in favour of the majority spin. It is a half-metal: the minority spin has a gap of 0.86 eV, with the Fermi level 0.30 eV above the gap's lower edge."]}, "run_times": {"this_calculation": ["revPBE single point, 9 runs: from 10 s (4 atoms, 6×6×6 k-mesh, spin-polarised) to 44 s (8 atoms, 968 k-points, spin-polarised) on 4 vCPUs (Intel Xeon), summing to 3.8 min.", "revPBE relaxation, 5 runs (spin-polarised): from 22 s (4 atoms, 1,024 k-points, 5 steps) to 57 s (4 atoms, 17×17×17 k-mesh, 5 steps) on 4 vCPUs, summing to 3.0 min.", "revPBE relaxation, 3 runs (8 atoms, spin-polarised): from 7 s (392 k-points, 8 steps) to 14 s (968 k-points, 6 steps) on 16 vCPUs, summing to 32 s.", "revPBE single point, 3 runs (spin-polarised, light settings): from 6 s to 46 s (both of those: 4 atoms, 9×9×9 k-mesh) on 4 vCPUs, summing to 70 s.", "revPBE single point (16 atoms, 256 k-points, spin-polarised, light settings): 10 s on 16 vCPUs (AMD EPYC).", "revPBE single point with band energies, 2 runs (4 atoms, 17×17×17 k-mesh, spin-polarised): 7 s (bands at 5 k-points) and 13 s (bands at 145 k-points) on 4 vCPUs (AMD EPYC).", "Together these used 44 vCPU-minutes."]}}